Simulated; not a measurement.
{"formula": "Sr2MnAsO6", "space_group": "I4/m", "property": "band gap", "method": {"name": "HSE06, without phonons or spin–orbit coupling", "program": "dft", "known_error": "In our tests on 44 magnetic insulators of 3d metals, HSE06 missed the measured gap, mostly an edge of absorption, by 0.7 eV on average, and was usually too wide."}, "notes": ["The least direct gap is taken within one spin.", "Coordinates of k are in the reciprocal axes of the conventional cell.", "The remaining notes are on the crystal's structure and ground state.", "r²SCAN+U can choose the wrong magnetic order, or give one to a crystal that really has none."], "values": {"band_gap_eV": 1.79, "gap_type": "indirect", "valence_top_at": "Γ", "conduction_bottom_at": "zone-boundary point k = (0.5, 0.5, 0.5)", "least_direct_gap_eV": 2.57, "least_direct_gap_at": "zone-boundary point k = (0.5, 0.5, 0.5)", "sizes_of_the_largest_moments_within_atomic_spheres_μB": {"Mn": 3.31}}, "structure": {"cell": {"a": 5.341, "c": 8.052}, "sites": [["Sr", "4d", 0, 0.5, 0.25], ["Mn", "2a", 0, 0, 0], ["As", "2b", 0, 0, 0.5], ["O", "4e", 0, 0, 0.2766], ["O", "8h", 0.2251, 0.2824, 0]], "relaxed_in": "r²SCAN+U (U = 1.7 eV on Mn)", "starting_structure": "a calculated one from the Alexandria database"}, "ground_state": {"method": "r²SCAN+U", "program": "dft", "energy_above_hull_meV_per_atom": 99, "band_gap_eV": 0.62, "magnetic_order": "ferromagnetic"}, "notes_on_the_results": {"notes": ["Both edges belong to the majority spin.", "The remaining notes are on the crystal's structure and ground state.", "The gap depends on the magnetic order: on the k-points of the final runs in r²SCAN+U, an order with opposed spins at +11.3 meV per Mn has a gap about 0.5 eV wider than the given order's."]}, "run_times": {"this_property": ["HSE06 single point with band energies (10 atoms, 4×4×4 k-mesh, bands at 1 k-point, spin-polarised): 20 s on 16 vCPUs (AMD EPYC)."]}}